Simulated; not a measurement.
{"formula": "DyErO2Br2", "space_group": "P4mm", "property": "effective masses", "method": {"name": "r²SCAN+rVV10 without spin–orbit coupling or phonons, as the bare bands' conductivity masses, averaged over each edge's carriers at 300 K", "program": "Our DFT code and BoltzTraP2 26.3.1", "known_error": "We have no test with 4f electrons in the core, and in our tests against HSE06 with spin–orbit coupling, r²SCAN's mean masses were 8% off for the electrons of 12 semiconductors and 13% off for the holes of nine, which were mostly too light."}, "notes": ["A carrier's mass is the harmonic mean over directions.", "The distance to the next band is the least at one k-point, among the states within 0.1 eV of the edge.", "Real 4f levels, which are left out, can lie within the gap, and then take the place of a band edge.", "The remaining notes are on the crystal's structure and ground state.", "Dy and Er are calculated as trivalent, with their 4f electrons held in the core, so those moments and levels are left out. Their PAW files are pslibrary's, regenerated with an added f projector that was set by agreement with VASP.", "The gap in r²SCAN+rVV10 is usually too narrow, but the 4f levels that are left out, above all Pr's and Tb's, can really lie inside a wide gap, and make the real one narrower still."], "values": {"electron_mass_mₑ": 0.56, "electron_masses_by_direction_mₑ": {"in the ab plane": 0.45, "along c": 1.1}, "electron_density_of_states_mass_mₑ": 0.6, "effective_density_of_conduction_states_at_300_K_per_cm3": 1.2e+19, "conduction_bottom_at": "Γ", "distance_to_the_next_conduction_band_eV": 0.37, "hole_mass_mₑ": 1.6, "hole_masses_by_direction_mₑ": {"in the ab plane": 2.2, "along c": 1.1}, "hole_density_of_states_mass_mₑ": 1.8, "effective_density_of_valence_states_at_300_K_per_cm3": 5.8e+19, "valence_top_at": "Γ", "distance_to_the_next_valence_band_eV": 0.04}, "structure": {"cell": {"a": 3.796, "c": 8.233}, "sites": [["Dy", "1a", 0, 0, 0], ["Er", "1b", 0.5, 0.5, 0.2726], ["O", "2c", 0.5, 0, 0.1388], ["Br", "1a", 0, 0, 0.4704], ["Br", "1b", 0.5, 0.5, 0.8035]], "relaxed_in": "r²SCAN+rVV10", "starting_structure": "a calculated one from the Open Quantum Materials Database"}, "ground_state": {"method": "r²SCAN+rVV10", "program": "our DFT code", "energy_above_hull_meV_per_atom": 1, "magnetic_order_without_4f_moments": "none"}, "run_times": {"this_property": ["Our DFT code, r²SCAN+rVV10 single point with band energies, 4 runs (6 atoms, 72 k-points): from 16 s (bands at 56 k-points) to 49 s (bands at 166 k-points) on 4 vCPUs (Intel Xeon), summing to 1.8 min.", "Our DFT code, r²SCAN+rVV10 single point with band energies, 2 runs (6 atoms, 72 k-points, bands at 320 k-points): 10 s each on 16 vCPUs (Intel Xeon).", "BoltzTraP2, band interpolation and Boltzmann transport (6 atoms, 5 bands, 361 irreducible k-points): 13 s on 4 vCPUs (AMD EPYC).", "Together these used 13 vCPU-minutes."]}}